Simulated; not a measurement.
{"formula": "La5Sn2NTe", "space_group": "P4/mmm", "property": "electric field gradients and quadrupole couplings", "method": {"name": "r²SCAN+rVV10", "program": "dft", "known_error": "In our tests on 74 crystals, none a known magnet or with a U, 83 quadrupole couplings lay typically 10% from the measured ones, but small ones can be far off, and in four salts with nearly degenerate d orbitals Fe's Mössbauer splittings were mostly 1.6 to 3 times too large."}, "notes": ["The gradients are for atoms at rest. Vzz is the tensor's principal value of largest size. A coupling is the size of eQVzz/h, for the isotope's tabulated quadrupole moment Q (Stone, IAEA, INDC(NDS)-0833, 2021). A site's number counts its element's sites in the structure's order.", "Spin–orbit coupling is left out, which can move the gradients at and beside Sn and Te. In our tests it moved some heavy elements' by next to nothing, and Bi's in Bi₂Se₃ by over half.", "The gradients are those of the magnetic state, whose order, uneven filling of the orbitals or slight distortion can give a site a gradient or an asymmetry that the structure's symmetry forbids. Where it makes a site's atoms differ, the largest is given. An NQR line leaves out the hyperfine field of that order, which would split it."], "caution": "Some of these results are doubtful; see the notes after them.", "values": {"sites": {"La1": {"Vzz_1e21_V_per_m2": -10.7, "asymmetry": 0.0, "isotope": "139La", "quadrupole_coupling_size_MHz": 53.2, "highest_NQR_line_MHz": 11.4}, "La2": {"Vzz_1e21_V_per_m2": -34.4, "asymmetry": 0.48, "isotope": "139La", "quadrupole_coupling_size_MHz": 171, "highest_NQR_line_MHz": 35.9}, "La3": {"Vzz_1e21_V_per_m2": -4.12, "asymmetry": 0.0, "isotope": "139La", "quadrupole_coupling_size_MHz": 20.5, "highest_NQR_line_MHz": 4.4}, "Sn": {"Vzz_1e21_V_per_m2": -0.14, "asymmetry": 0.0}, "N": {"Vzz_1e21_V_per_m2": 4.58, "asymmetry": 0.0, "Vzz_axis": "along c", "isotope": "14N", "quadrupole_coupling_size_MHz": 2.26, "highest_NQR_line_MHz": 1.7}, "Te": {"Vzz_1e21_V_per_m2": -16.2, "asymmetry": 0.0}}}, "structure": {"cell": {"a": 4.871, "c": 11.864}, "sites": [["La", "1a", 0, 0, 0], ["La", "2e", 0, 0.5, 0.5], ["La", "2h", 0.5, 0.5, 0.2636], ["Sn", "2g", 0, 0, 0.2875], ["N", "1d", 0.5, 0.5, 0.5], ["Te", "1c", 0.5, 0.5, 0]], "relaxed_in": "r²SCAN+rVV10", "starting_structure": "a calculated one from the Alexandria database"}, "ground_state": {"method": "r²SCAN+rVV10", "program": "dft", "energy_above_hull_meV_per_atom": 75, "magnetic_order": "ferromagnetic", "kind_of_order_is_decided_in_this_method": false}, "notes_on_the_results": {"notes": ["By Löwdin's projections, N's p orbital along the axis of Vzz holds 1.29 electrons, and the two across it 1.40 each on average. These counts move charge from anions to cations, so they compare only between sites with like neighbours, and to about 0.03 electron. In our tests an imbalance of under 0.2 electron followed the gradient poorly.", "At La1, La2, La3, Sn and Te, a coarser mesh of k-points may change the gradient by up to a quarter, or by 0.04 × 10²¹ V/m² where it is small.", "The remaining notes are on the crystal's structure and ground state.", "The magnetic order is undecided, since the lowest states are too close to rank with confidence. DFT often gives a metal weak moments that the real one lacks, so this one's may not be real."]}, "run_times": {"this_property": ["r²SCAN+rVV10 single point with electric field gradients, 2 runs (9 atoms, spin-polarised): 39 s (648 k-points) and 79 s (1,440 k-points) on 16 vCPUs (AMD EPYC).", "r²SCAN+rVV10 single point (9 atoms, 294 k-points, spin-polarised): 39 s on 16 vCPUs (AMD EPYC).", "Together these used 42 vCPU-minutes."]}}